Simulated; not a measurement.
{"formula": "KHC3O2", "space_group": "P2_1/c", "property": "spin–orbit splittings at the band edges", "method": {"name": "r²SCAN with spin–orbit coupling", "program": "dft", "known_error": "In our tests on 11 semiconductors with no atom heavier than tellurium, r²SCAN's split-off energies were typically 5% under the measured ones (in Carrier and Wei, arXiv:cond-mat/0403409), while its gaps are usually too narrow, and its spin splittings have had only one test against measurement (Sakano et al., arXiv:1205.3005)."}, "notes": ["The bands, and so the gap, were made self-consistent with spin–orbit coupling, with no atom moved.", "The crystal has an inversion, which with time reversal keeps every level twofold, so no band's spins are split.", "Coordinates of k are in the reciprocal axes of the conventional cell.", "The remaining notes are on the crystal's structure and ground state.", "The gap in r²SCAN is typically 20 to 30% too narrow, by our tests."], "structure": {"cell": {"a": 3.93, "b": 11.183, "c": 8.36, "beta": 103.4}, "sites": [["K", "4e", 0.2435, 0.1642, 0.46], ["H", "4e", 0.3204, 0.6546, 0.6852], ["C", "4e", 0.3001, 0.6055, 0.4348], ["C", "4e", 0.4025, 0.5894, 0.6053], ["C", "4e", 0.4057, 0.5103, 0.3226], ["O", "4e", 0.1316, 0.6951, 0.367], ["O", "4e", 0.3172, 0.5278, 0.17]], "relaxed_in": "r²SCAN", "starting_structure": "a measured one from the Crystallography Open Database"}, "values": {"r²SCAN_gap_without_the_coupling_eV": 2.01, "r²SCAN_gap_with_the_coupling_eV": 2.01, "valence_top_at": "near k = (0.15, 0, 0.4)", "conduction_bottom_at": "Γ", "valence_spin_splitting_meV": 0, "valence_spin_splitting_coefficient_α_eV_Å": 0, "conduction_spin_splitting_meV": 0, "conduction_spin_splitting_coefficient_α_eV_Å": 0}, "ground_state": {"method": "r²SCAN", "program": "dft", "energy_above_hull_meV_per_atom": 223, "magnetic_order": "none"}, "notes_on_the_results": {"notes": ["Without the coupling, neither edge is a threefold level that lies clear of the other bands, so no split-off energy is given."]}, "run_times": {"this_property": ["r²SCAN+SOC single point with band energies (28 atoms, 24 k-points, with a search for the band edges over many further k-points): 19 s on 16 vCPUs (AMD EPYC)."]}}